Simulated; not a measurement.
{"formula": "BeSiN2", "space_group": "Pna2_1", "property": "relaxed structure and ground state", "method": {"name": "r²SCAN+D4", "program": "dft", "in_general": "The crystal is relaxed with density functional theory in a plane-wave PAW code, using r²SCAN+D4, with spin. That is r²SCAN, a meta-GGA functional, with the D4 correction for dispersion forces. DFT starts from a learned potential's guess (PET-MAD or PET-OMat) where that lies near the starting structure, and from the starting structure too where the guess goes far. A few collinear magnetic orders are tried wherever a moment survives, and the relaxation keeps the starting symmetry unless such an order lowers it. All this is at 0 K, for perfectly ordered crystals, without zero-point energy, spin–orbit coupling or a Hubbard U. D4 adds an attraction between pairs of atoms, whose strength goes by their elements, their numbers of neighbours and their estimated charges, and a term for triples. For many elements the pairs' strength can change abruptly with the number of neighbours, which put steps of up to 40 meV per atom in the energies of their measured crystals as we scaled the cells. Such steps turned up with Be, Na, Mg, K, Ca, Cr, Mn, Fe, Co, Ni, Rb, Sr, Tc, Ru, Pd, In, Sn, Cs, Ba, Eu, Re, Os, Tl and Pb, though seldom with some of them. Smaller ones, of up to about 7 meV per atom, also turned up with some of the other elements, most often Mo and W."}, "notes": ["The dispersion term of r²SCAN+D4 can change abruptly with an atom's number of neighbours. As we scaled measured crystals' cells, this put steps of up to 23 meV per atom in the energies of some with Be. We didn't check this crystal or its elements' references for such a step. One could make its cell and energy wrong."], "structure": {"cell": {"a": 4.957, "b": 5.724, "c": 4.659}, "sites": [["Be", "4a", 0.083, 0.1252, 0], ["Si", "4a", 0.0853, 0.625, -0.0004], ["N", "4a", 0.0843, 0.1277, 0.3791], ["N", "4a", 0.0794, 0.6225, 0.3744]], "relaxed_in": "r²SCAN+D4", "starting_structure": "a measured one from the Crystallography Open Database", "before_relaxation": {"space_group": "Pna2_1", "cell": {"a": 4.977, "b": 5.747, "c": 4.674}, "sites": [["Be", "4a", 0.083, 0.125, 0], ["Si", "4a", 0.083, 0.625, 0], ["N", "4a", 0.083, 0.125, 0.376], ["N", "4a", 0.083, 0.625, 0.376]]}}, "values": {"volume_Å3_per_atom": 8.26, "density_g_per_cm3": 3.27, "formation_energy_eV_per_atom": -1.472, "band_gap_eV": 5.79, "least_direct_gap_eV": 5.95, "magnetic_order": "none"}, "measured": ["Measured at an unlisted temperature: a = 4.977 Å, b = 5.747 Å and c = 4.674 Å (Eckerlin, Zeitschrift für anorganische und allgemeine Chemie 353, 225, 1967; COD 1535904). The relaxed volume is 1.1% smaller. In the measured cell, the relaxed fractional coordinates put every atom within 0.03 Å of its measured place."], "notes_on_the_results": {"notes": ["Relaxed BeSiN₂: space group Pna2_1, 16 atoms in the primitive cell, 8.26 Å³ per atom, 3.27 g/cm³", "Neighbours: Be has 4 N (1 at 1.75, 1 at 1.76 and 2 at 1.77 Å) [BeN₄ tetrahedron]. Si has 4 N (1 at 1.73, 2 at 1.74 and 1 at 1.75 Å) [SiN₄ tetrahedron]. N1 has 2 Si at 1.73 and 1.74 Å and 2 Be at 1.76 and 1.77 Å. N2 has 2 Si at 1.74 and 1.75 Å and 2 Be at 1.75 and 1.77 Å. The shortest Be–Si distance is 2.85 Å, Be–Be 2.86 Å and Si–Si 2.86 Å.", "Formation energy: −1.472 eV per atom, from hcp Be (space group P6_3/mmc), Si (space group Fd-3m) and N₂ molecules.", "Magnetism: no moments survive from a start with parallel spins.", "Band gap (r²SCAN+D4): 5.79 eV, indirect, from Γ to a point near k = (0, 0.35, 0). The least direct gap is 5.95 eV, at a point near k = (0, 0.28, 0). Here k is in the reciprocal axes of the conventional cell."]}, "run_times": {"this_calculation": ["r²SCAN+D4 single point, 2 runs (16 atoms): 16 s (72 k-points, spin-polarised) and 28 s (300 k-points) on 4 vCPUs (AMD EPYC).", "r²SCAN+D4 relaxation (16 atoms, 72 k-points, 5 steps): 15 s on 4 vCPUs (AMD EPYC).", "r²SCAN+D4 single point with band energies, 3 runs (16 atoms, 72 k-points): from 9 s (bands at 7 k-points) to 30 s (bands at 95 k-points) on 4 vCPUs (AMD EPYC), summing to 51 s.", "Together these used 7.3 vCPU-minutes."]}}